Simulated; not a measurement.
{"formula": "Zr3Ni8Au", "space_group": "P3m1", "property": "relaxed structure and formation energy", "method": {"name": "r²SCAN", "program": "dft", "known_error": "On alloys and other crystals with few anions or none in our tests, it missed measured formation enthalpies by 0.05 eV per atom and volumes by 1.5% on average. Its competing phases and elements may have used any of our builds. Put on one zero, their energies agreed within 0.13 meV per atom in nine of ten, but about one magnetic run in fifty ended in another state."}, "notes": ["A learned potential took the relaxation's first steps, and DFT finished it. No distortion of lower symmetry was looked for, except any that an order of spins or orbitals brings, so the crystal may be unstable against one.", "The values with spin–orbit coupling rest on a further run, with no atom moved and the spins started along c. All the others leave it out.", "The hull is built from a list of measured and predicted phases of these elements, in the same method. Most of those were relaxed by a learned potential and then loosely by DFT, which in a few left the potential's cell as it was.", "In our tests the cohesive energies of 22 transition metals missed by 0.4 eV per atom on average, and a compound carries its elements' errors in proportion.", "The states at the Fermi level are averaged over about 0.1 eV.", "A label such as Zr1 counts that element's sites, in the structure's order.", "The formation energy is relative to ω-Zr (lower in r²SCAN than its usual form), ferromagnetic fcc Ni and fcc Au.", "Our list of phases has no other structure of this formula, so none was compared."], "caution": "Some of these results are doubtful; see the notes after them.", "structure": {"cell": {"a": 4.836, "c": 7.953}, "sites": [["Zr", "1a", 0, 0, 0], ["Zr", "1a", 0, 0, 0.3871], ["Zr", "1b", "1/3", "2/3", 0.5545], ["Ni", "1c", "2/3", "1/3", 0.4519], ["Ni", "1c", "2/3", "1/3", 0.9588], ["Ni", "3d", 0.4983, 0.5017, 0.211], ["Ni", "3d", 0.8333, 0.1667, 0.7047], ["Au", "1b", "1/3", "2/3", 0.9109]], "relaxed_in": "r²SCAN", "before_relaxation": {"source": "a calculated one from the Alexandria database", "space_group": "P3m1", "cell": {"a": 4.888, "c": 8.025}, "sites": [["Zr", "1a", 0, 0, 0], ["Zr", "1a", 0, 0, 0.3872], ["Zr", "1b", "1/3", "2/3", 0.5527], ["Ni", "1c", "2/3", "1/3", 0.4521], ["Ni", "1c", "2/3", "1/3", 0.9585], ["Ni", "3d", 0.498, 0.502, 0.211], ["Ni", "3d", 0.8336, 0.1664, 0.7038], ["Au", "1b", "1/3", "2/3", 0.9099]]}}, "values": {"formation_energy_eV_per_atom": -0.429, "energy_above_hull_meV_per_atom": 31, "cohesive_energy_eV_per_atom": 5.24, "band_gap_eV": 0.0, "states_at_fermi_level_per_eV_per_atom": 0.72, "unenhanced_sommerfeld_coefficient_mJ_per_K2_per_mol_of_atoms": 1.7, "density_g_per_cm3": 9.69, "volume_Å3_per_atom": 13.42, "magnetic_order": "ferromagnetic", "kind_of_order_is_decided_in_this_method": false, "net_moment_μB_per_formula_unit": 0.19, "formation_energy_with_spin_orbit_eV_per_atom": -0.435, "band_gap_with_spin_orbit_eV": 0.0, "states_at_fermi_level_with_spin_orbit_per_eV_per_atom": 0.71, "dimensions_of_bonding": 3, "is_polar": true, "nearest_neighbours_Å": {"Ni–Ni": 2.38, "Zr–Ni": 2.7, "Ni–Au": 2.76}, "neighbours": {"Zr1": "12 Ni (3 at 2.73, 3 at 2.81 and 6 at 2.94 Å), 3 Au at 2.88 Å and 1 Zr at 3.08 Å", "Zr2": "12 Ni (6 at 2.79, 3 at 2.84 and 3 at 2.89 Å) and 4 Zr (1 at 3.08 and 3 at 3.09 Å)", "Zr3": "12 Ni (6 at 2.70, 3 at 2.91 and 3 at 3.06 Å), 1 Au at 2.83 Å and 3 Zr at 3.09 Å", "Ni1": "6 Ni (3 at 2.38 and 3 at 2.45 Å) and 6 Zr (3 at 2.84 and 3 at 2.91 Å) [icosahedron]", "Ni2": "6 Ni (3 at 2.45 and 3 at 2.46 Å), 3 Zr at 2.81 Å and 3 Au at 2.82 Å [icosahedron]", "Ni3": "6 Ni at 2.38 to 2.45 Å, 1 Au at 2.76 Å and 5 Zr (2 at 2.79, 2 at 2.94 and 1 at 3.06 Å) [icosahedron]", "Ni4": "6 Ni (4 at 2.42, 1 at 2.45 and 1 at 2.46 Å), 4 Zr (2 at 2.70, 1 at 2.73 and 1 at 2.89 Å) and 2 Au at 2.92 Å [icosahedron]", "Au": "12 Ni (3 at 2.76, 3 at 2.82 and 6 at 2.92 Å) and 4 Zr (1 at 2.83 and 3 at 2.88 Å)"}, "lowest_mixture_of_other_formulas": [{"formula": "ZrNi3", "space_group": "P6_3/mmc", "share_of_atoms": 0.8, "formation_energy_eV_per_atom": -0.441, "structure_is_from": "the Materials Project"}, {"formula": "ZrAu2", "space_group": "I4/mmm", "share_of_atoms": 0.1, "formation_energy_eV_per_atom": -0.637, "structure_is_from": "the Materials Project"}, {"formula": "ZrNi4Au", "space_group": "F-43m", "share_of_atoms": 0.1, "formation_energy_eV_per_atom": -0.429, "structure_is_from": "Alexandria"}], "energy_above_that_mixture_meV_per_atom": 31}, "notes_on_the_results": {"notes": ["The magnetic order is undecided, since the lowest states are too close to rank with confidence. DFT often gives a metal weak moments that the real one lacks, so this one's may not be real."]}, "run_times": {"relaxation_and_ground_state": ["The learned potential PET-OMat, first guess at the structure, which DFT may not use (12 atoms): 8 s on 4 vCPUs (AMD EPYC).", "r²SCAN single point, 9 runs (12 atoms): from 14 s (243 k-points, light settings) to 34 s (243 k-points, spin-polarised, light settings) on 4 vCPUs (AMD EPYC), summing to 3.5 min.", "r²SCAN single point, 4 runs (spin-polarised): from 18 s (12 atoms, 243 k-points, light settings) to 56 s (24 atoms, 144 k-points, light settings) on 16 vCPUs (AMD EPYC), summing to 2.2 min.", "r²SCAN relaxation (12 atoms, 288 k-points, spin-polarised, 5 steps): 34 s on 16 vCPUs (AMD EPYC).", "r²SCAN single point with band energies (12 atoms, 700 k-points, bands at 190 k-points, spin-polarised): 51 s on 16 vCPUs (AMD EPYC).", "r²SCAN single point with density of states (12 atoms, 144 k-points, 1,152-point k-mesh for the density of states, spin-polarised): 25 s on 16 vCPUs (AMD EPYC).", "r²SCAN+SOC single point with density of states (12 atoms, 144 k-points, 1,152-point k-mesh for the density of states): 66 s on 16 vCPUs (AMD EPYC).", "Together these used 97 vCPU-minutes."]}}